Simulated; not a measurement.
{"formula": "Ca2Co2B2P4O16(OH)2·4H2O", "space_group": "P-1", "property": "dielectric response", "method": {"name": "r²SCAN+U (U = 2.3 eV on Co) finite displacements for the vibrations and the Born charges, by forces and Berry phases, and HSE06 perturbation theory for the electronic permittivity, at 0 K, in its magnetic order", "program": "dft", "known_error": "In our tests of this method on magnetic insulators in which HSE06 gave a value, most of them with a U, the electronic permittivity was typically 5% from the measured one (12 crystals, whose mean errors reached 10%), and the static one typically 7% (15, many measured at room temperature, whose mean errors reached 21%), but no tested crystal was molecular or hydrogen-bonded."}, "notes": ["Perturbation theory here doesn't take r²SCAN with spin, so the electronic permittivity is HSE06's, on the same structure.", "Harmonic stretches of bonds to H lie several per cent above the real ones.", "The indices and the reflectance, at normal incidence, hold well below the gap and above the vibrations, and the polarisability is by Clausius and Mossotti's relation. A single permittivity is a mean over directions, and the single index and the reflectance follow from the mean electronic permittivity. The principal indices are listed lowest first, and the birefringence is their spread.", "Tensors have x along a and y in the plane of a and b, and a Born tensor is that of the atom at its site's listed position, with a row for each direction of the field. An element's sites are numbered in the structure's order.", "The listed frequencies are harmonic, at Γ and transverse, with each degenerate set given once, and a negative one is imaginary. Stability away from Γ wasn't calculated.", "The remaining notes are on the crystal's structure and ground state.", "In our tests on oxides, the gap in r²SCAN with a U missed measured ones by 0.5 eV on average, and was about as often too wide as too narrow.", "r²SCAN+U can choose the wrong magnetic order, or give one to a crystal that really has none."], "caution": "The crystal's structure or ground state is in some doubt; see the notes after the results.", "structure": {"cell": {"a": 6.571, "b": 7.849, "c": 8.831, "alpha": 69.39, "beta": 83.89, "gamma": 74.23}, "sites": [["Ca", "2i", 0.0821, 0.0514, 0.1582], ["Co", "2i", 0.3244, 0.1759, 0.4036], ["H", "2i", 0.0781, 0.2752, 0.62], ["H", "2i", 0.0881, 0.5707, 0.1196], ["H", "2i", 0.161, 0.3647, 0.8876], ["H", "2i", 0.2677, 0.5541, 0.3207], ["H", "2i", 0.2744, 0.36, 0.6187], ["B", "2i", 0.461, 0.5184, 0.7909], ["P", "2i", 0.2055, 0.7638, 0.5484], ["P", "2i", 0.4388, 0.7885, 0.9349], ["O", "2i", 0.0026, 0.1852, 0.3626], ["O", "2i", 0.032, 0.3272, 0.9299], ["O", "2i", 0.1665, 0.76, 0.382], ["O", "2i", 0.2415, 0.9329, 0.9533], ["O", "2i", 0.2297, 0.2624, 0.5965], ["O", "2i", 0.327, 0.463, 0.2646], ["O", "2i", 0.327, 0.5564, 0.6517], ["O", "2i", 0.3517, 0.8908, 0.5383], ["O", "2i", 0.3635, 0.6496, 0.877], ["O", "2i", 0.3928, 0.1336, 0.1795], ["O", "2i", 0.4573, 0.3259, 0.895]], "relaxed_in": "r²SCAN+U (U = 2.3 eV on Co)", "starting_structure": "a calculated one from the Materials Project"}, "values": {"static_permittivity": null, "electronic_permittivity": 2.55, "ionic_permittivity": null, "refractive_index": 1.6, "principal_refractive_indices": [1.586, 1.592, 1.615], "birefringence": 0.029, "reflectance_below_the_gap": 0.053, "electronic_polarisability_Å3_per_formula_unit": 33.4, "static_permittivity_tensor": null, "electronic_permittivity_tensor": [[2.61, 0.01, 0], [0.01, 2.52, 0.01], [0, 0.01, 2.53]], "born_charges_e": [{"site": "Ca", "mean": 2.49, "tensor": [[2.48, -0.07, 0.03], [-0.04, 2.35, 0.18], [0.02, 0.03, 2.63]]}, {"site": "Co", "mean": 2.21, "tensor": [[2.33, 0.02, -0.19], [0.05, 2.07, -0.12], [-0.1, -0.07, 2.23]]}, {"site": "H1", "mean": 0.63, "tensor": [[1.26, 0.1, -0.01], [0.16, 0.27, -0.02], [0.04, -0.01, 0.35]]}, {"site": "H2", "mean": 0.55, "tensor": [[0.73, -0.15, 0.21], [-0.16, 0.39, -0.04], [0.23, -0.05, 0.52]]}, {"site": "H3", "mean": 0.55, "tensor": [[0.89, -0.03, -0.02], [0.03, 0.35, 0.03], [0.03, 0.04, 0.4]]}, {"site": "H4", "mean": 0.64, "tensor": [[0.35, -0.12, -0.02], [-0.15, 1.05, 0.29], [-0.04, 0.34, 0.51]]}, {"site": "H5", "mean": 0.63, "tensor": [[0.5, 0.35, 0.08], [0.41, 0.97, 0.1], [0.13, 0.15, 0.43]]}, {"site": "B", "mean": 2.51, "tensor": [[2.27, 0.16, 0.28], [-0.14, 2.44, -0.17], [-0.06, -0.27, 2.81]]}, {"site": "P1", "mean": 3.52, "tensor": [[3.82, -0.1, 0.13], [0.03, 3.33, 0.11], [0.09, -0.2, 3.42]]}, {"site": "P2", "mean": 3.54, "tensor": [[3.46, -0.19, -0.22], [-0.22, 3.49, -0.2], [-0.18, 0.09, 3.68]]}, {"site": "O1", "mean": -1.72, "tensor": [[-2.3, 0.48, 0.43], [0.39, -1.38, -0.38], [0.28, -0.3, -1.47]]}, {"site": "O2", "mean": -1.06, "tensor": [[-1.25, 0.11, -0.07], [0.07, -0.88, 0.07], [-0.15, 0.11, -1.05]]}, {"site": "O3", "mean": -1.73, "tensor": [[-1.52, -0.13, -0.35], [-0.12, -1.61, -0.36], [-0.25, -0.31, -2.05]]}, {"site": "O4", "mean": -1.67, "tensor": [[-1.82, 0.58, 0.06], [0.67, -1.87, -0.31], [0.09, -0.29, -1.33]]}, {"site": "O5", "mean": -1.13, "tensor": [[-1.28, -0.14, 0.08], [-0.3, -1.1, -0.2], [-0.05, -0.23, -1.0]]}, {"site": "O6", "mean": -1.41, "tensor": [[-1.57, 0.06, 0.17], [0.2, -1.39, 0.04], [0.27, 0.06, -1.26]]}, {"site": "O7", "mean": -1.78, "tensor": [[-1.55, 0.09, -0.72], [0.12, -1.88, 0.47], [-0.66, 0.42, -1.92]]}, {"site": "O8", "mean": -1.72, "tensor": [[-2.29, -0.57, -0.03], [-0.58, -1.69, 0.32], [0.01, 0.41, -1.19]]}, {"site": "O9", "mean": -1.63, "tensor": [[-1.21, -0.34, -0.18], [-0.22, -2.23, -0.56], [-0.14, -0.62, -1.45]]}, {"site": "O10", "mean": -1.66, "tensor": [[-1.96, -0.16, 0.59], [-0.23, -1.14, -0.04], [0.62, -0.11, -1.88]]}, {"site": "O11", "mean": -1.75, "tensor": [[-1.32, 0.04, -0.25], [0.03, -1.56, 0.8], [-0.19, 0.81, -2.37]]}], "infrared_active_frequencies_cm-1": [-5, 107, 127, 138, 155, 158, 166, 182, 201, 211, 217, 233, 245, 256, 265, 278, 295, 311, 321, 329, 338, 381, 389, 409, 417, 433, 462, 501, 510, 522, 531, 552, 565, 577, 616, 638, 653, 703, 728, 816, 847, 872, 913, 925, 996, 1020, 1037, 1044, 1074, 1084, 1122, 1150, 1278, 1590, 1625, 3363, 3413, 3520, 3628, 3712], "permittivity_that_each_adds": null, "other_optical_frequencies_cm-1": [89, 106, 113, 121, 133, 136, 150, 164, 180, 184, 189, 200, 219, 224, 234, 245, 246, 251, 271, 279, 306, 327, 340, 362, 388, 402, 417, 432, 460, 478, 486, 515, 530, 535, 543, 559, 589, 603, 630, 655, 694, 730, 836, 857, 900, 929, 950, 976, 993, 1032, 1055, 1070, 1098, 1115, 1152, 1276, 1593, 1626, 3356, 3414, 3514, 3630, 3712], "highest_polar_longitudinal_frequency_cm-1": 3728}, "ground_state": {"method": "r²SCAN+U", "program": "dft", "energy_above_hull_meV_per_atom": 0, "magnetic_order": "ferromagnetic", "kind_of_order_is_decided_in_this_method": false}, "notes_on_the_results": {"notes": ["The static permittivity is too unsure to count as a result. A polar vibration, at 5i cm⁻¹, is too near zero to tell whether the crystal would distort, since for such a vibration a real frequency under 36 cm⁻¹ can't be told from an imaginary one. From the electrons and the real vibrations alone, the static permittivity would be principal values of 5.34, 5.77 and 7.80, with a mean of 6.30. That leaves out a polar vibration that came out imaginary or at zero, so a real crystal's value may be far higher for a field along that vibration's dipole.", "The lowest optical vibration's kinetic energy is 95% O, and the highest one's 93% H.", "By site, the lowest vibration's kinetic energy is 88% O2.", "The structure's symmetry forbids piezoelectricity.", "For comparison, the crystal was relaxed again and calculated wholly in PBEsol, with a U of 3.32 eV on Co. Its volume there is 0.8% smaller. Its gap on the k-mesh is then 3.29 eV. That gives a mean electronic permittivity of 2.82 and no firm static one, with the lowest vibration at 35 cm⁻¹. That relaxation, and any run in PBEsol with phonons or Berry phases, count in this record's times, but not in its values.", "The remaining notes are on the crystal's structure and ground state.", "The magnetic order is undecided, since the lowest states are too close to rank with confidence."]}, "run_times": {"this_property": ["r²SCAN+U finite-difference Γ-point phonons with their ground state (42 atoms, 30 k-points, spin-polarised): 42 min on 16 vCPUs (AMD EPYC).", "r²SCAN+U single point with Berry-phase polarisation, 127 runs (42 atoms, 36 k-points, spin-polarised): 23 s to 2.4 min each on 16 vCPUs, summing to 83 min.", "HSE06 single point (42 atoms, 8 k-points, spin-polarised): 7.8 min on 16 vCPUs (AMD EPYC).", "HSE06 DFPT permittivity and Born charges with their ground state (42 atoms, 8 k-points, further k-points of its own for the field's response, spin-polarised): 7.3 min on 32 vCPUs (AMD EPYC).", "PBEsol+U single point, 3 runs (42 atoms, spin-polarised): from 17 s to 42 s (both of those: 30 k-points) on 16 vCPUs, summing to 1.7 min.", "PBEsol+U search for the lowest filling of the orbitals (42 atoms, 8 k-points, spin-polarised, light settings): 2.2 min on 4 vCPUs (Intel Xeon).", "PBEsol+U relaxation (42 atoms, 30 k-points, spin-polarised, 7 steps): 31 s on 16 vCPUs (AMD EPYC).", "PBEsol+U single point with band energies, 2 runs (42 atoms, 120 k-points, spin-polarised): 47 s (bands at 38 k-points) and 75 s (bands at 116 k-points) on 16 vCPUs (AMD EPYC).", "PBEsol+U DFPT Γ-point phonons, permittivity and Born charges with their ground state (42 atoms, 30 k-points, spin-polarised): 98 min on 16 vCPUs (AMD EPYC).", "Together these used 67 vCPU-hours."]}}